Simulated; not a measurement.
{"formula": "ZnScInS4", "space_group": "Imma", "property": "band gap", "method": {"name": "HSE06, without phonons or spin–orbit coupling, but for the values that name the coupling", "program": "dft", "known_error": "In our tests on 150 semiconductors to which it gave 1 to 4 eV, HSE06 missed the measured gap by 0.3 eV on average, and was up to about 1 eV too narrow in ionic ones."}, "structure": {"cell": {"a": 7.419, "b": 7.496, "c": 10.636}, "sites": [["Zn", "4e", 0, 0.25, 0.6273], ["Sc", "4c", 0.25, 0.25, 0.25], ["In", "4a", 0, 0, 0], ["S", "8h", 0, 0.0109, 0.2492], ["S", "8i", 0.2438, 0.25, 0.0062]], "relaxed_in": "r²SCAN", "starting_structure": "a calculated one from the Alexandria database"}, "values": {"band_gap_eV": 2.38, "gap_type": "direct", "valence_top_at": "Γ", "conduction_bottom_at": "Γ", "least_direct_gap_eV": 2.38, "band_gap_with_spin_orbit_eV": 2.37}, "ground_state": {"method": "r²SCAN", "program": "dft", "energy_above_hull_meV_per_atom": 20, "band_gap_eV": 1.67, "magnetic_order": "none"}, "notes_on_the_results": {"notes": ["The gap with spin–orbit coupling is HSE06's, less the 0.01 eV that the coupling takes from the gap in r²SCAN on this structure."]}, "run_times": {"this_property": ["HSE06 single point with band energies (14 atoms, 3×3×3 k-mesh, bands at 4 k-points): 21 s on 16 vCPUs (AMD EPYC).", "r²SCAN+SOC single point with band energies (14 atoms, 3×3×3 k-mesh, with a search for the band edges over many further k-points): 6 s on 16 vCPUs (AMD EPYC).", "Together these used 7.2 vCPU-minutes.", "Of these, the runs added for a study of the band edges with spin–orbit coupling (methods run: r²SCAN+SOC) used 96 vCPU-seconds.", "A calculation may also rest on runs that weren't added for it."]}}